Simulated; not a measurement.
{"formula": "Al2O3", "space_group": "C2/m", "property": "large polarons", "method": {"name": "r²SCAN, by Fröhlich's model and Feynman's solution of it, from the band masses, the Born charges and the vibrations at Γ", "program": "dft", "known_error": "In our tests on six simple semiconductors and halides, the electrons' coupling lay within 20% of the value that follows from measurements in five (listed by Devreese, arXiv:cond-mat/0004497) and was half of it in CuCl (whose measured phonon we took from memory), and holes, edges of d or f bands and compounds of Pb, Bi or Po weren't tested."}, "notes": ["Masses are in electron masses, at the polar phonons' energy from each band edge, and α is the Fröhlich coupling. The model leaves out short-range forces, which can trap a carrier whatever its α.", "Here k is in the reciprocal vectors of the cell that is given.", "The remaining notes are on the crystal's structure and ground state.", "A real form can lie above another if it is made at high pressure or temperature. DFT can also misrank two forms, as r²SCAN puts rutile above anatase, and hcp Co above bcc.", "The gap in r²SCAN is typically 20 to 30% too narrow, by our tests."], "values": {"electron_frohlich_coupling": 1.62, "electron_polaron_binding_meV": 164, "electron_polaron_mass_m_e": 0.55, "hole_frohlich_coupling": 4.89, "hole_polaron_binding_meV": 520, "hole_polaron_mass_m_e": null, "mean_longitudinal_polar_phonon_meV": 99}, "structure": {"cell": {"a": 11.807, "b": 2.909, "c": 5.62, "beta": 104.06}, "sites": [["Al", "4i", 0.0904, 0, 0.2957], ["Al", "4i", 0.342, 0, 0.1828], ["O", "4i", 0.1606, 0, 0.6089], ["O", "4i", 0.1734, 0, 0.067], ["O", "4i", 0.4951, 0, 0.7572]], "relaxed_in": "r²SCAN", "starting_structure": "a measured one from the Crystallography Open Database"}, "ground_state": {"method": "r²SCAN", "program": "dft", "energy_above_hull_meV_per_atom": 20, "magnetic_order": "none"}, "notes_on_the_results": {"notes": ["ε∞ is 2.97 and ε₀ is 8.34, and 1/ε∞ − 1/ε₀, as a mean over directions, is 0.216. The longitudinal polar modes that screen most lie between 67 and 119 meV.", "Electrons, at Γ: the conductivity mass is 0.41, and α uses ⟨√m⟩² = 0.40. Summed over the polar modes, α is 1.62, and with a mean phonon of 99 meV the length √(ħ/2mω) is 9.8 Å. The polaron is bound by 164 meV, and its mass is 0.55.", "Holes, at the zone-boundary point k = (1, 0, −0.5): the conductivity mass is 3.5, and α uses ⟨√m⟩² = 3.6. Summed over the polar modes, α is 4.89, and with a mean phonon of 99 meV the length √(ħ/2mω) is 3.3 Å. The polaron is bound by 520 meV, and its mass is 14. So heavy a carrier, with so short a length, may really be a small polaron, which this model doesn't describe. The band is no ellipsoid, and by a rough estimate its warping could change the polaron's mass by over a fifth. So the polaron's mass counts as no value. By another interpolation of the bands, summed over the whole zone with any other valleys, the conductivity mass is about 3.2 instead.", "Each band within 0.12 eV of an edge is calculated out to 0.4 Å⁻¹ from it, and interpolated smoothly between the calculated directions. The conductivity mass is from the carriers' mean squared speed in those bands, by Boltzmann's weights. Their kT is set to two fifths of the phonons' energy, so that a parabolic band's current would be carried at that energy.", "For the coupling and the range of masses, a band is taken as a parabola in each direction, which understates α and the polaron's mass where it flattens further out. Where it doesn't reach the phonons' energy, the parabola is fitted where it comes nearest to that, and is rough. In the coupling, a split-off band counts by its Boltzmann factor at 300 K, or is left out if it's over 0.04 eV away and flat in some direction. A polaron's mass is the conductivity mass times the factor that Feynman's whole solution gives for the ellipsoid that best fits its band.", "The remaining notes are on the crystal's structure and ground state.", "The crystal lies 20 meV per atom above another structure of this formula, a measured one (COD 2300448) in space group R-3c."]}, "run_times": {"this_property": ["r²SCAN DFPT Γ-point phonons, permittivity and Born charges with their ground state (10 atoms, 96 k-points, 288-point k-mesh for the field's response in a reduced basis): 64 s on 16 vCPUs (AMD EPYC).", "r²SCAN single point with band energies, 2 runs (10 atoms, 96 k-points, bands at 105 k-points): 10 s each on 4 vCPUs (Intel Xeon).", "Together these used 18 vCPU-minutes."]}}